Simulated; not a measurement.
{"formula": "KHgScF6", "space_group": "P-31c", "property": "Bader charges", "method": {"name": "r²SCAN, with Bader's analysis of the density", "program": "our DFT code", "known_error": "In our tests on over 100 crystals, our DFT code's and VASP's mean charges of an element differed by 0.01 e in the median, and by about 0.3 e at most, in perchlorates, where our DFT code's match a calculation with all the electrons."}, "notes": ["A Bader charge is not an oxidation state: in a salt it's usually smaller, and in an alloy it also counts how the atoms share the space.", "Our own script averages the atoms' charges, and gives any maximum of the density on a bond between two like atoms of a non-metal or metalloid to those atoms.", "The values leave out spin–orbit coupling.", "The remaining notes are on the crystal's structure and ground state.", "The gap of a halide in r²SCAN is typically 25 to 35% too narrow, by our tests.", "With spin–orbit coupling a gap in r²SCAN is usually too narrow, so it needn't be nearer the real one than the gap without."], "structure": {"cell": {"a": 5.888, "c": 10.543}, "sites": [["K", "2b", 0, 0, 0], ["Hg", "2c", "1/3", "2/3", 0.25], ["Sc", "2d", "2/3", "1/3", 0.25], ["F", "12i", 0.0361, 0.3897, 0.6446]], "relaxed_in": "r²SCAN", "starting_structure": "a calculated one from the Alexandria database"}, "values": {"mean_charges_e": {"K": 0.92, "Hg": 1.34, "Sc": 2.24, "F": -0.75}, "mean_basin_volumes_Å3": {"K": 20.9, "Hg": 19.5, "Sc": 8.2, "F": 17.6}}, "ground_state": {"method": "r²SCAN", "program": "our DFT code", "energy_above_hull_meV_per_atom": 54, "magnetic_order": "none"}, "notes_on_the_results": {"notes": ["The basins leave out 3% of the cell, where the density is under 0.001 electrons per bohr³."]}, "run_times": {"this_property": ["Our DFT code, r²SCAN single point with Bader charges (18 atoms, 150 k-points): 33 s on 4 vCPUs (Intel Xeon)."]}}